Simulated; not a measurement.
{"formula": "Ba2Zn3Al", "space_group": "Cm", "property": "electric field gradients and quadrupole couplings", "method": {"name": "r²SCAN", "program": "dft", "known_error": "In our tests on 74 crystals, 83 quadrupole couplings of various elements lay typically 10% from the measured ones, and within 25% four times in five, though small ones can be far off."}, "notes": ["The gradients are for atoms at rest. Vzz is the tensor's principal value of largest size. A coupling is the size of eQVzz/h, for the isotope's tabulated quadrupole moment Q (Stone, IAEA, INDC(NDS)-0833, 2021). A site's number counts its element's sites in the structure's order."], "caution": "Some of these results are doubtful; see the notes after them.", "values": {"sites": {"Ba1": {"Vzz_1e21_V_per_m2": 6.79, "asymmetry": 0.44, "isotope": "137Ba", "quadrupole_coupling_size_MHz": 38.7, "highest_NQR_line_MHz": 20.0}, "Ba2": {"Vzz_1e21_V_per_m2": -4.93, "asymmetry": 0.87, "isotope": "137Ba", "quadrupole_coupling_size_MHz": 28.1, "highest_NQR_line_MHz": 15.7}, "Zn1": {"Vzz_1e21_V_per_m2": -4.53, "asymmetry": 0.82, "isotope": "67Zn", "quadrupole_coupling_size_MHz": 13.4, "highest_NQR_line_MHz": 3.64}, "Zn2": {"Vzz_1e21_V_per_m2": -2.34, "asymmetry": 0.16, "isotope": "67Zn", "quadrupole_coupling_size_MHz": 6.91, "highest_NQR_line_MHz": 2.06}, "Zn3": {"Vzz_1e21_V_per_m2": 4.86, "asymmetry": 0.56, "isotope": "67Zn", "quadrupole_coupling_size_MHz": 14.3, "highest_NQR_line_MHz": 4.08}, "Al": {"Vzz_1e21_V_per_m2": 0.69, "asymmetry": 0.31, "Vzz_axis": "at 65° to its shortest bond (to Zn)", "isotope": "27Al", "quadrupole_coupling_size_MHz": 2.43, "highest_NQR_line_MHz": 0.717}}}, "structure": {"cell": {"a": 11.352, "b": 4.596, "c": 8.103, "beta": 128.76}, "sites": [["Ba", "2a", 0, 0, 0], ["Ba", "2a", 0.1183, 0, 0.6669], ["Zn", "2a", 0.3423, 0, 0.5111], ["Zn", "2a", 0.4141, 0, 0.2525], ["Zn", "2a", 0.7723, 0, 0.1551], ["Al", "2a", 0.7077, 0, 0.4192]], "relaxed_in": "r²SCAN", "starting_structure": "a calculated one from the Alexandria database"}, "ground_state": {"method": "r²SCAN", "program": "dft", "energy_above_hull_meV_per_atom": 30, "magnetic_order": "none"}, "notes_on_the_results": {"notes": ["By Löwdin's projections, Al's p orbital along the axis of Vzz holds 0.99 electrons, and the two across it 1.00 each on average. These counts move charge from anions to cations, so they compare only between sites with like neighbours, and to about 0.03 electron. In our tests an imbalance of under 0.2 electron followed the gradient poorly.", "At Ba1, Ba2, Zn1, Zn2 and Zn3, a coarser mesh of k-points may change the gradient by up to a quarter, or by 0.04 × 10²¹ V/m² where it is small.", "Where the asymmetry is near 1, Vzz's sign and axis say little."]}, "run_times": {"this_property": ["r²SCAN single point with electric field gradients, 2 runs (6 atoms): 17 s (1,176 k-points) and 36 s (2,430 k-points) on 16 vCPUs (AMD EPYC).", "r²SCAN single point (6 atoms, 576 k-points): 47 s on 4 vCPUs (AMD EPYC).", "Together these used 17 vCPU-minutes."]}}